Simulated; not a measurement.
{"formula": "Ta5Fe6Al", "space_group": "Immm", "property": "relaxed structure and formation energy", "method": {"name": "r²SCAN", "program": "our DFT code", "known_error": "On magnetic metals in our tests, it missed measured formation enthalpies by 0.08 eV per atom and volumes by 2% on average. Its competing phases and elements may have used any of our builds. Put on one zero, their energies agreed within 0.13 meV per atom in nine of ten, but about one magnetic run in fifty ended in another state."}, "notes": ["The values with spin–orbit coupling rest on a further run, with no atom moved and the spins started along c. All the others leave it out. In our tests on six compounds, our DFT code and VASP differed by 0.01 eV per atom on average in the coupling's effect on the formation energy.", "The hull is built from a list of measured and predicted phases of these elements, in the same method. Most of those were relaxed by a learned potential and then loosely by DFT, which in a few left the potential's cell as it was.", "In our tests the cohesive energies of 22 transition metals missed by 0.4 eV per atom on average, and a compound carries its elements' errors in proportion.", "The states at the Fermi level are averaged over about 0.1 eV.", "A label such as Ta1 counts that element's sites, in the structure's order.", "The formation energy is relative to bcc Ta, ferromagnetic bcc Fe and fcc Al.", "Our list of phases has no other structure of this formula, so none was compared.", "r²SCAN puts the magnetic metals Cr, Fe and Co too low in energy beside many of their compounds, so one that has been made can seem unstable, most of all where that element is among its competing phases. In our tests, the formation energies of CoSb, Co₂P, Zr₂Co, HfCo₂, FeGe, FeSi and Cr₃Si lay about 0.1 to 0.2 eV per atom above measured ones, but those of Pt's alloys with Cr or Fe (CrPt₃, FePt, FePt₃ and Fe₃Pt) lay about as far below.", "r²SCAN can give a metal moments that are too large, or that the real one lacks, and can choose the wrong order."], "structure": {"cell": {"a": 4.317, "b": 5.946, "c": 13.026}, "sites": [["Ta", "2a", 0, 0, 0], ["Ta", "4i", 0, 0, 0.3383], ["Ta", "4j", 0.5, 0, 0.1678], ["Fe", "4h", 0, 0.252, 0.5], ["Fe", "8l", 0, 0.2497, 0.1663], ["Al", "2d", 0.5, 0, 0.5]], "relaxed_in": "r²SCAN", "before_relaxation": {"source": "a guess, made by putting other elements into a known structure and scaling its cell", "space_group": "Immm", "cell": {"a": 4.149, "b": 6.34, "c": 12.366}, "sites": [["Ta", "2a", 0, 0, 0], ["Ta", "4i", 0, 0, 0.3291], ["Ta", "4j", 0.5, 0, 0.1558], ["Fe", "4h", 0, 0.2297, 0.5], ["Fe", "8l", 0, 0.2624, 0.1667], ["Al", "2d", 0.5, 0, 0.5]]}}, "values": {"formation_energy_eV_per_atom": -0.102, "energy_above_hull_meV_per_atom": 64, "cohesive_energy_eV_per_atom": 6.05, "band_gap_eV": 0.0, "states_at_fermi_level_per_eV_per_atom": 0.62, "unenhanced_sommerfeld_coefficient_mJ_per_K2_per_mol_of_atoms": 1.46, "density_g_per_cm3": 12.58, "volume_Å3_per_atom": 13.93, "magnetic_order": "antiferromagnetic", "kind_of_order_is_decided_in_this_method": true, "net_moment_μB_per_formula_unit": 0.0, "formation_energy_with_spin_orbit_eV_per_atom": -0.113, "band_gap_with_spin_orbit_eV": 0.0, "states_at_fermi_level_with_spin_orbit_per_eV_per_atom": 0.6, "dimensions_of_bonding": 3, "is_polar": false, "nearest_neighbours_Å": {"Ta–Fe": 2.59, "Fe–Al": 2.63}, "neighbours": {"Ta1": "8 Fe (4 at 2.61 and 4 at 2.63 Å), 2 Al at 2.97 Å and 4 Ta at 3.07 Å", "Ta2": "8 Fe (2 at 2.59, 4 at 2.62 and 2 at 2.69 Å), 4 Ta (2 at 2.97 and 2 at 3.10 Å) and 2 Al at 3.02 Å", "Ta3": "8 Fe (6 at 2.62 and 2 at 2.64 Å) and 6 Ta (2 at 2.97, 2 at 3.07 and 2 at 3.10 Å)", "Fe1": "6 Ta (2 at 2.59, 2 at 2.61 and 2 at 2.64 Å), 2 Al at 2.63 Å and 6 Fe (1 at 2.95, 1 at 3.00 and 4 at 3.06 Å)", "Fe2": "7 Ta (5 at 2.62, 1 at 2.63 and 1 at 2.69 Å), 1 Al at 2.63 Å and 6 Fe at 2.97 to 3.07 Å", "Al": "8 Fe at 2.63 Å and 6 Ta (2 at 2.97 and 4 at 3.02 Å)"}, "lowest_mixture_of_other_formulas": [{"formula": "Ta2Fe3Al", "space_group": "P6_3/mmc", "share_of_atoms": 0.5, "formation_energy_eV_per_atom": -0.24, "structure_is_from": "our own calculations"}, {"formula": "Ta7Fe6", "space_group": "R-3m", "share_of_atoms": 0.25, "formation_energy_eV_per_atom": -0.089, "structure_is_from": "the Materials Project"}, {"formula": "Ta6Fe7", "space_group": "R-3m", "share_of_atoms": 0.25, "formation_energy_eV_per_atom": -0.094, "structure_is_from": "the Materials Project"}], "energy_above_that_mixture_meV_per_atom": 64}, "notes_on_the_results": {"notes": ["DFT reaches this structure both by itself and after a learned potential has taken the relaxation's first steps. No distortion of lower symmetry was looked for, except any that an order of spins or orbitals brings, so the crystal may be unstable against one."]}, "run_times": {"relaxation_and_ground_state": ["The learned potential PET-OMat, first guess at the structure, which DFT may not use (12 atoms): 7 s on 4 vCPUs (Intel Xeon).", "Our DFT code, r²SCAN single point, 10 runs (12 atoms): from 22 s (243 k-points, light settings) to 3.9 min (243 k-points, spin-polarised, light settings) on 4 vCPUs (Intel Xeon), summing to 12 min.", "Our DFT code, r²SCAN single point, 30 runs (spin-polarised): from 5 s (12 atoms, 320 k-points, light settings) to 96 s (24 atoms, 288 k-points) on 16 vCPUs, summing to 16 min.", "Our DFT code, r²SCAN relaxation, 7 runs (spin-polarised): from 16 s (12 atoms, 192 k-points, 8 steps) to 70 s (24 atoms, 135 k-points, 6 steps) on 16 vCPUs, summing to 4.8 min.", "Our DFT code, r²SCAN single point (12 atoms, 243 k-points, spin-polarised, light settings): 27 s on 16 vCPUs (Intel Xeon).", "Our DFT code, r²SCAN single point with band energies (24 atoms, 288 k-points, bands at 152 k-points, spin-polarised): 60 s on 16 vCPUs (AMD EPYC).", "Our DFT code, r²SCAN single point with density of states (24 atoms, 64 k-points, 512-point k-mesh for the density of states, spin-polarised): 58 s on 16 vCPUs (Intel Xeon).", "Our DFT code, r²SCAN+SOC single point with density of states (24 atoms, 64 k-points, 512-point k-mesh for the density of states): 3.8 min on 16 vCPUs (Intel Xeon).", "Together these used 8.0 vCPU-hours."]}}